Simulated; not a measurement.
{"formula": "RbTlPuF6", "space_group": "P-31c", "property": "Bader charges", "method": {"name": "r²SCAN+U (U = 1 eV on Pu), with Bader's analysis of the density", "program": "our DFT code", "known_error": "In our tests on over 100 crystals, our DFT code's and VASP's mean charges of an element differed by 0.01 e in the median, and by about 0.3 e at most, in perchlorates, where our DFT code's match a calculation with all the electrons."}, "notes": ["A Bader charge is not an oxidation state: in a salt it's usually smaller, and in an alloy it also counts how the atoms share the space.", "Our own script averages the atoms' charges, and gives any maximum of the density on a bond between two like atoms of a non-metal or metalloid to those atoms.", "The values leave out spin–orbit coupling.", "The remaining notes are on the crystal's structure and ground state.", "An order of f orbitals can distort a crystal far more here than it really does.", "With spin–orbit coupling a gap in r²SCAN+U is usually too narrow, so it needn't be nearer the real one than the gap without.", "r²SCAN+U can choose the wrong magnetic order, or give one to a crystal that really has none."], "caution": "The crystal's structure or ground state is in some doubt; see the notes after the results.", "structure": {"cell": {"a": 6.943, "c": 8.974}, "sites": [["Rb", "2c", "1/3", "2/3", 0.25], ["Tl", "2b", 0, 0, 0], ["Pu", "2d", "2/3", "1/3", 0.25], ["F", "12i", 0.0714, 0.3993, 0.6226]], "relaxed_in": "r²SCAN+U (U = 1 eV on Pu)", "starting_structure": "a calculated one from the Alexandria database"}, "values": {"mean_charges_e": {"Rb": 0.92, "Tl": 0.91, "Pu": 2.72, "F": -0.76}, "mean_basin_volumes_Å3": {"Rb": 28.1, "Tl": 33.5, "Pu": 16.7, "F": 18.1}}, "ground_state": {"method": "r²SCAN+U", "program": "our DFT code", "energy_above_hull_meV_per_atom": 81, "magnetic_order": "ferromagnetic", "kind_of_order_is_decided_in_this_method": false}, "notes_on_the_results": {"notes": ["The remaining notes are on the crystal's structure and ground state.", "The ground state's moments on plutonium are the spins alone, without the orbital moments that spin–orbit coupling brings. The real moments on plutonium, and their order, may be quite different, or they may vanish.", "The magnetic order is undecided, since the lowest states are too close to rank with confidence.", "The gap depends on the order: in r²SCAN+U and on the same k-points, another state, with opposed spins and no net moment, has a gap that is 0.07 eV wider.", "An order of the f orbitals strains the crystal by up to 1.6% and shifts atoms by up to 0.04 Å, which is averaged out in the structure that is given."]}, "run_times": {"this_property": ["Our DFT code, r²SCAN+U single point with Bader charges (18 atoms, 128 k-points, spin-polarised): 50 s on 16 vCPUs (Intel Xeon)."]}}